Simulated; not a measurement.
{"formula": "Ac3NpN4", "space_group": "Pmn2_1", "property": "magnetic ground state among collinear orders", "method": {"name": "r²SCAN", "program": "dft", "known_error": "On compounds of Ce, Yb and the actinides in our tests, it told rightly whether a magnet has a net moment or is an antiferromagnet in 29 of 41, and gave moments to 30 of 43 that have no magnetic order."}, "notes": ["The moments are spins alone, and a site's is that within a sphere whose radius is about 0.4 of its atom's shortest bond.", "A label such as N1 counts that element's sites, in the structure's order.", "The values with spin–orbit coupling rest on a further run, with no atom moved and the spins started along c. All the others leave it out. A small change in an actinide's spin doesn't show that the coupling matters little.", "A partly filled 5f shell has several states in r²SCAN, and a calculation can end in one that is up to 0.1 eV per atom above the lowest, with another gap and another ranking of the magnetic orders. In our tests, r²SCAN's volumes for metals with moments on uranium, plutonium or americium ran from 6% too small to 15% too large.", "The moments on neptunium are the spins alone, without the orbital moment, which opposes the spin and is usually as large or larger. The real moments on neptunium, and their order, may be quite different, and in many such metals they vanish.", "DFT can miss strong correlation in the 5f bands of neptunium, so the real states at the Fermi level may be quite different.", "r²SCAN can give a metal moments that are too large, or that the real one lacks, and can choose the wrong order."], "caution": "Some of these results are doubtful; see the notes after them.", "structure": {"cell": {"a": 8.286, "b": 7.145, "c": 6.281}, "sites": [["Ac", "2a", 0, 0.1524, 0], ["Ac", "4b", 0.2506, 0.672, 0.0006], ["Np", "2a", 0, 0.8254, 0.5022], ["N", "2a", 0, 0.1375, 0.4115], ["N", "2a", 0, 0.8254, 0.8544], ["N", "4b", 0.237, 0.6758, 0.4126]], "relaxed_in": "r²SCAN", "starting_structure": "a calculated one from the Alexandria database"}, "values": {"magnetic_order": "antiferromagnetic", "kind_of_order_is_decided_in_this_method": false, "net_moment_μB_per_formula_unit": 0.0, "site_moments_μB": {"Np": [2.87, -2.87], "N1": [0.06, -0.06], "N2": [0.05, -0.05], "N3": [0.05, -0.05]}, "with_spin_orbit": {"sizes_of_spin_moments_μB": {"Np": 2.71}}, "without_it_on_the_same_k_points": {"sizes_of_spin_moments_μB": {"Np": 2.87}}, "list_of_orders": [{"order": "the ground state's order (spins opposed in all of the Np–Np pairs at 5.77 Å, none at 6.97 Å and all at 7.15 Å)", "energy_meV_per_magnetic_atom": -5.6}, {"order": "spins opposed in all of the Np–Np pairs at 5.77 Å, all at 6.97 Å and none at 7.15 Å", "energy_meV_per_magnetic_atom": -4.4}, {"order": "spins opposed in half of the Np–Np pairs at 5.77 Å, half at 6.97 Å and none at 7.15 Å", "energy_meV_per_magnetic_atom": -2.8}, {"order": "spins opposed in half of the Np–Np pairs at 5.77 Å, half at 6.97 Å and all at 7.15 Å", "energy_meV_per_magnetic_atom": -2.2}, {"order": "parallel spins", "energy_meV_per_magnetic_atom": 0}]}, "ground_state": {"method": "r²SCAN", "program": "dft", "energy_above_hull_meV_per_atom": 3}, "notes_on_the_results": {"notes": ["By their coarse meshes of k-points, the list's energies can be several meV off.", "The magnetic order is undecided, since the lowest states are too close to rank with confidence. One of them has a net moment of 3.9 μB per formula unit, and the values are for another. Spins are opposed in all of the Np–Np pairs at 5.77 Å and in none at 6.28 Å. The spins form (010) layers 2.5 to 4.6 Å apart, two up and two down.", "This is the lowest state found from nine collinear starts. The list's distances and energies, per Np, are from rougher runs with fewer k-points, on the structure relaxed from parallel spins. With the full k-points, and relaxed only where that promised a gain, this state lies 2.9 meV per Np below parallel spins. Relaxing this order promised next to no gain, so its structure is the one to which the parallel start relaxed. The list leaves out further states, from +2.9 up.", "The ground state's bands, in r²SCAN, touch or overlap only slightly, and that functional can close a real gap.", "Spin–orbit coupling takes the ground state's density of states at the Fermi level from 0.13 to 0.32 per eV per atom."]}}